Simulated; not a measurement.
{"formula": "MoCoP", "space_group": "P-62m", "property": "relaxed structure and formation energy", "method": {"name": "r²SCAN", "program": "dft", "known_error": "On magnetic metals in our tests, it missed measured formation enthalpies by 0.08 eV per atom and volumes by 2% on average. Its competing phases and elements may have used any of our builds. Put on one zero, their energies agreed within 0.13 meV per atom in nine of ten, but about one magnetic run in fifty ended in another state."}, "notes": ["A learned potential took the relaxation's first steps, and DFT finished it. No distortion of lower symmetry was looked for, except any that an order of spins or orbitals brings, so the crystal may be unstable against one.", "The hull is built from a list of measured and predicted phases of these elements, in the same method. Most of those were relaxed by a learned potential and then loosely by DFT, which in a few left the potential's cell as it was.", "In our tests the cohesive energies of 22 transition metals missed by 0.4 eV per atom on average, and a compound carries its elements' errors in proportion.", "The states at the Fermi level are averaged over about 0.1 eV.", "A label such as P1 counts that element's sites, in the structure's order.", "The formation energy is relative to bcc Mo, ferromagnetic fcc Co (lower in r²SCAN than its usual form) and black P (measured enthalpies usually start from red P or else from white P, which lies higher).", "r²SCAN puts the magnetic metals Cr, Fe and Co too low in energy beside many of their compounds, so one that has been made can seem unstable, most of all where that element is among its competing phases. In our tests, the formation energies of CoSb, Co₂P, Zr₂Co, HfCo₂, FeGe, FeSi and Cr₃Si lay about 0.1 to 0.2 eV per atom above measured ones, but those of Pt's alloys with Cr or Fe (CrPt₃, FePt, FePt₃ and Fe₃Pt) lay about as far below."], "caution": "Some of these results are doubtful; see the notes after them.", "values": {"formation_energy_eV_per_atom": -0.55, "energy_above_hull_meV_per_atom": 7, "cohesive_energy_eV_per_atom": 5.13, "band_gap_eV": 0.0, "states_at_fermi_level_per_eV_per_atom": 0.51, "unenhanced_sommerfeld_coefficient_mJ_per_K2_per_mol_of_atoms": 1.21, "density_g_per_cm3": 8.6, "volume_Å3_per_atom": 11.97, "magnetic_order": "ferromagnetic", "kind_of_order_is_decided_in_this_method": false, "net_moment_μB_per_formula_unit": 0.2, "dimensions_of_bonding": 3, "is_polar": false, "nearest_neighbours_Å": {"Co–P": 2.18, "Mo–P": 2.36}, "neighbours": {"Mo": "5 P (1 at 2.36 and 4 at 2.56 Å), 6 Co (2 at 2.69 and 4 at 2.79 Å) and 4 Mo at 3.02 Å [1 more P at 3.40 Å]", "Co": "4 P (2 at 2.18 and 2 at 2.39 Å), 2 Co at 2.56 Å and 6 Mo (2 at 2.69 and 4 at 2.79 Å) [CoP₄ tetrahedron, angles 100 to 114°]", "P1": "3 Mo at 2.36 Å and 6 Co at 2.39 Å", "P2": "3 Co at 2.18 Å and 6 Mo at 2.56 Å [PCo₃Mo₆ tricapped trigonal prism]"}, "lowest_mixture_of_other_formulas": [{"formula": "MoP", "space_group": "P-6m2", "share_of_atoms": 0.667, "formation_energy_eV_per_atom": -0.709, "structure_is_from": "the Materials Project"}, {"formula": "Co", "share_of_atoms": 0.333}], "energy_above_that_mixture_meV_per_atom": -77}, "structure": {"cell": {"a": 5.759, "c": 3.749}, "sites": [["Mo", "3f", 0.4092, 0, 0], ["Co", "3g", 0.7438, 0, 0.5], ["P", "1a", 0, 0, 0], ["P", "2d", "1/3", "2/3", 0.5]], "relaxed_in": "r²SCAN", "before_relaxation": {"source": "a calculated one from the Alexandria database", "space_group": "P-62m", "cell": {"a": 5.804, "c": 3.772}, "sites": [["Mo", "3f", 0.4096, 0, 0], ["Co", "3g", 0.7437, 0, 0.5], ["P", "1a", 0, 0, 0], ["P", "2d", "1/3", "2/3", 0.5]]}}, "notes_on_the_results": {"notes": ["Through its 5 P, Mo shares edges with 6 Mo and 6 Co, and corners with 10 Mo (Mo–P–Mo 120 to 140°) and 6 Co. Through its 4 P, Co shares edges with 6 Mo and 2 Co, and corners with 6 Mo and 10 Co (Co–P–Co 104 to 144°).", "The crystal lies 7 meV per atom above another structure of this formula, one from the Materials Project in space group Pnma. That structure has a formation energy of −0.557 eV per atom and 11.9 Å³ per atom, and is listed with 12 atoms in its primitive cell. On its own mesh of k-points, that structure's gap is zero in r²SCAN (a full calculation may find another magnetic order, and a gap that differs by about 1 eV). The Materials Project or the COD lists a sample in that space group.", "The relaxed crystal is itself among the listed phases, one built by analogy with a form of MoNiP.", "The magnetic order is undecided, since the lowest states are too close to rank with confidence. DFT often gives a metal weak moments that the real one lacks, so this one's may not be real."]}, "run_times": {"relaxation_and_ground_state": ["The learned potential PET-OMat, first guess at the structure, which DFT may not use (9 atoms): 16 s on 4 vCPUs (AMD EPYC).", "r²SCAN single point, 8 runs: from 9 s (9 atoms, 360 k-points, light settings) to 77 s (18 atoms, 180 k-points, spin-polarised, light settings) on 4 vCPUs (AMD EPYC), summing to 4.3 min.", "r²SCAN single point, 4 runs (18 atoms, spin-polarised): from 27 s (180 k-points, light settings) to 56 s (650 k-points) on 16 vCPUs (AMD EPYC), summing to 2.8 min.", "r²SCAN relaxation (9 atoms, 490 k-points, spin-polarised, 6 steps): 12 s on 16 vCPUs (AMD EPYC).", "r²SCAN single point with band energies (9 atoms, 1,300 k-points, bands at 190 k-points, spin-polarised): 29 s on 16 vCPUs (AMD EPYC).", "Together these used 73 vCPU-minutes."]}}